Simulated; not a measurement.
{"formula": "BaIrCuGa", "space_group": "R3m", "property": "Mössbauer parameters", "of": {"nucleus": "193Ir"}, "method": {"name": "r²SCAN", "program": "dft", "known_error": "These runs use's own PAW data, which differ from the ground state's."}, "notes": ["Spin–orbit coupling is left out, which can move the gradients at and beside Ir. In our tests it moved some heavy elements' by next to nothing, and Bi's in Bi₂Se₃ by over half."], "structure": {"cell": {"a": 4.351, "c": 16.766}, "sites": [["Ba", "3a", 0, 0, 0], ["Ir", "3a", 0, 0, 0.19], ["Cu", "3a", 0, 0, 0.8172], ["Ga", "3a", 0, 0, 0.5146]], "relaxed_in": "r²SCAN", "starting_structure": "a calculated one from the Alexandria database"}, "values": {"sites": {"Ir": {"isomer_shift_mm_per_s": 0.71, "quadrupole_splitting_mm_per_s": 4.41, "Vzz_1e21_V_per_m2": 28.6, "asymmetry": 0, "Vzz_axis": "along c"}}}, "ground_state": {"method": "r²SCAN", "program": "dft", "energy_above_hull_meV_per_atom": 47, "magnetic_order": "none"}, "notes_on_the_results": {"notes": ["The parameters are for atoms at rest. Velocities are for the γ ray of 73 keV. The splitting has the sign of eQVzz, for the ground level's tabulated quadrupole moment Q of +751 mb (Stone, IAEA, INDC(NDS)-0833, 2021).", "By Löwdin's projections in the DFT code, Ir's d orbitals hold 8.26 electrons, and dxy + dx²−y² − (dxz + dyz)/2 − dz² is −0.17, with z along the axis of Vzz. These counts move charge from anions to cations, so they compare only between sites with like neighbours, and to about 0.03 electron. A positive imbalance makes Vzz more positive, but uneven p orbitals, which aren't counted, often outweigh it.", "The isomer shift is against Ir metal, from the density at the nucleus by a straight line that is fitted to the measured shifts of 7 sites. So few sites make the known error itself unsure, and five of them are complex ions, which we calculated in salts of our own choice."]}, "run_times": {"this_property": ["r²SCAN single point with electric field gradients (4 atoms, 12,544 k-points): 3.1 min on 4 vCPUs (Intel Xeon).", "r²SCAN single point with electric field gradients on a coarser k-mesh as a check (4 atoms, 5,324 k-points): 45 s on 4 vCPUs (Intel Xeon).", "r²SCAN single point (4 atoms, 2,560 k-points): 41 s on 4 vCPUs (AMD EPYC).", "Together these used 18 vCPU-minutes."]}}